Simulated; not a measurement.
{"formula": "LaSnTe", "space_group": "P4/nmm", "property": "relaxed structure and formation energy", "method": {"name": "r²SCAN+rVV10", "program": "dft"}, "notes": ["A learned potential took the relaxation's first steps, and DFT finished it. No distortion of lower symmetry was looked for, except any that an order of spins or orbitals brings, so the crystal may be unstable against one.", "The values with spin–orbit coupling rest on a further run, with no atom moved. All the others leave it out.", "The hull is built from a list of measured and predicted phases of these elements, in the same method. Most of those were relaxed by a learned potential and then loosely by DFT, which in a few left the potential's cell as it was.", "The states at the Fermi level are averaged over about 0.1 eV.", "The formation energy is relative to double hcp La, grey Sn and trigonal Te.", "Our list of phases has no other structure of this formula, so none was compared."], "structure": {"origin_choice": 2, "cell": {"a": 4.37, "c": 9.866}, "sites": [["La", "2c", 0.25, 0.25, 0.2841], ["Sn", "2a", 0.75, 0.25, 0], ["Te", "2c", 0.25, 0.25, 0.6266]], "relaxed_in": "r²SCAN+rVV10", "before_relaxation": {"source": "a calculated one from the Alexandria database", "space_group": "P4/nmm", "origin_choice": 2, "cell": {"a": 4.432, "c": 9.624}, "sites": [["La", "2c", 0.25, 0.25, 0.2861], ["Sn", "2a", 0.75, 0.25, 0], ["Te", "2c", 0.25, 0.25, 0.6351]]}}, "values": {"formation_energy_eV_per_atom": -1.27, "energy_above_hull_meV_per_atom": 49, "cohesive_energy_eV_per_atom": 4.67, "band_gap_eV": 0.0, "states_at_fermi_level_per_eV_per_atom": 0.59, "unenhanced_sommerfeld_coefficient_mJ_per_K2_per_mol_of_atoms": 1.4, "density_g_per_cm3": 6.79, "volume_Å3_per_atom": 31.4, "magnetic_order": "none", "formation_energy_with_spin_orbit_eV_per_atom": -1.271, "band_gap_with_spin_orbit_eV": 0.0, "states_at_fermi_level_with_spin_orbit_per_eV_per_atom": 0.59, "dimensions_of_bonding": 3, "is_polar": false, "nearest_neighbours_Å": {"Sn–Sn": 3.09, "La–Te": 3.21}, "neighbours": {"La": "5 Te (4 at 3.21 and 1 at 3.38 Å) and 4 Sn at 3.55 Å", "Sn": "4 Sn at 3.09 Å and 4 La at 3.55 Å", "Te": "5 La (4 at 3.21 and 1 at 3.38 Å) [TeLa₅ square pyramid]"}, "lowest_mixture_of_other_formulas": [{"formula": "La2Te3", "space_group": "Pnma", "share_of_atoms": 0.556, "formation_energy_eV_per_atom": -1.885, "structure_is_by_analogy": true}, {"formula": "LaSn3", "space_group": "Pm-3m", "share_of_atoms": 0.444, "formation_energy_eV_per_atom": -0.612, "structure_is_from": "the Materials Project"}], "energy_above_that_mixture_meV_per_atom": 49}, "notes_on_the_results": {"notes": ["Through its 5 Te, La shares edges with 8 La, and corners with 4 La (La–Te–La 148°). That count leaves out Sn.", "No lower state came from starting with parallel or opposed spins."], "on_the_method": {"known_error": "On compounds with a large volume per atom in our tests, it missed measured formation enthalpies by 0.06 eV per atom and volumes by 1.7% on average. Its competing phases and elements may have used any of our builds. Put on one zero, their energies agreed within 0.13 meV per atom in nine of ten, but about one magnetic run in fifty ended in another state."}}, "run_times": {"relaxation_and_ground_state": ["The learned potential PET-MAD, first guess at the structure, which DFT may not use (6 atoms): 10 s on 4 vCPUs (Intel Xeon).", "r²SCAN+rVV10 single point, 10 runs: from 6 s (6 atoms, 192 k-points, light settings) to 23 s (12 atoms, 98 k-points, spin-polarised, light settings) on 4 vCPUs (AMD EPYC), summing to 2.1 min.", "r²SCAN+rVV10 single point, 2 runs (12 atoms, spin-polarised, light settings): 11 s (100 k-points) and 13 s (96 k-points) on 16 vCPUs (AMD EPYC).", "r²SCAN+rVV10 relaxation (6 atoms, 196 k-points, 6 steps): 22 s on 4 vCPUs (AMD EPYC).", "r²SCAN+rVV10 single point with band energies (6 atoms, 256 k-points, bands at 126 k-points): 6 s on 16 vCPUs (AMD EPYC).", "r²SCAN+rVV10 single point with density of states (6 atoms, 147 k-points, 1,176-point k-mesh for the density of states): 18 s on 4 vCPUs (AMD EPYC).", "r²SCAN+rVV10+SOC single point with density of states (6 atoms, 147 k-points, 1,176-point k-mesh for the density of states): 20 s on 16 vCPUs (AMD EPYC).", "Together these used 25 vCPU-minutes."]}}